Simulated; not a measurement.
{"formula": "LaIrAl2", "space_group": "Cmcm", "property": "orbital make-up of the electronic states", "method": {"name": "r²SCAN, with Löwdin's projections of the states", "program": "our DFT code", "known_error": "In our tests on 61 crystals, our DFT code and VASP agreed within 0.05 eV on a centre and 1 point on a share nine times in ten, but another choice of orbitals often changes a share by 10 to 60% of itself, and typically moves a centre by 0.1 eV, or by 0.3 for an early metal's d and 0.7 for a metal's p."}, "notes": ["Our DFT code projects the states on free atoms' orbitals, made orthogonal by Löwdin's method, and our own script averages over energy, so counts and shares are approximate.", "A shell's centre is the mean energy of the middle 80% of its filled states, over all its element's atoms, and its marks are the means around their 10% and 90% points. Its count includes its share of the bonds, so a formally empty shell has one too.", "Energies are from the Fermi level, and states are counted down to −12 eV, or −17 for La 5d and Al 3p. A shell may have gaps between its marks, so its centre is a mean and needn't be a level. Weight in a distant band can pull a mark far out, and the centre too.", "Densities of states are of both spins, and are converged to about 5%, except beside narrow peaks and in dips. Those at the Fermi level are averaged over about 0.1 eV, so beside a steep edge they take in its tail.", "The rest of the states lies in shells that aren't named, such as most elements' outer s, or in no orbital, as between the atoms. Most metals' empty p shells aren't projected on, so their neighbours' counts and shares take in part of that weight.", "The d shell of La is wide enough to take in part of the neighbours' states, so its weight in the filled states and at the Fermi level can be too high.", "The f shell of La is empty in the free atom, so its count is mixed in from other states, and its weight in the filled states and at the Fermi level depends much on the projection.", "These states are calculated without spin–orbit coupling, which would split Ir 5d."], "structure": {"cell": {"a": 4.236, "b": 10.854, "c": 7.287}, "sites": [["La", "4c", 0, 0.0547, 0.25], ["Ir", "4c", 0, 0.7855, 0.25], ["Al", "8f", 0, 0.327, 0.0586]], "relaxed_in": "r²SCAN", "starting_structure": "a calculated one from the Alexandria database"}, "values": {"filled_shells": {"La 5d": {"electrons_per_atom": 2.1, "centre_eV": -2.54, "lower_mark_eV": -6.0, "upper_mark_eV": -0.4}, "La 4f": {"electrons_per_atom": 0.2, "centre_eV": -1.81, "lower_mark_eV": -4.2, "upper_mark_eV": -0.3}, "Ir 5d": {"electrons_per_atom": 8.2, "centre_eV": -3.05, "lower_mark_eV": -4.8, "upper_mark_eV": -1.4}, "Al 3p": {"electrons_per_atom": 2.1, "centre_eV": -3.04, "lower_mark_eV": -6.6, "upper_mark_eV": -0.5}}, "states_at_the_fermi_level_per_eV_per_atom": 0.72, "mean_states_per_eV_per_atom_in_ranges_from_the_fermi_level": {"−1.5 to 0 eV": 0.57, "−0.3 to 0 eV": 0.49, "0 to 0.3 eV": 0.8, "0 to 1.5 eV": 0.51}, "shares_at_the_fermi_level_percent": {"Al 3p": 36, "La 5d": 35, "Ir 5d": 13, "La 4f": 3, "the rest": 13}, "states_at_the_fermi_level_per_eV_per_atom_of_its_element": {"La 5d": 1.02, "La 4f": 0.084, "Ir 5d": 0.38, "Al 3p": 0.52}}, "ground_state": {"method": "r²SCAN", "program": "our DFT code", "energy_above_hull_meV_per_atom": 0, "magnetic_order": "none"}, "notes_on_the_results": {"notes": ["Within 1.5 eV of the Fermi level the density of states, per eV and atom and averaged over about 0.1 eV, is highest (0.85) at +0.10 eV. It stays above half of that from −0.23 to +0.47 eV. Within 1.5 eV of the Fermi level it is lowest (0.27) at +0.90 eV."]}, "run_times": {"this_property": ["Our DFT code, r²SCAN single point with density of states (8 atoms, 405 k-points, 2,601-point k-mesh for the density of states): 24 s on 16 vCPUs (AMD EPYC)."]}}